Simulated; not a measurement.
{"formula": "BaAc2Tl3", "space_group": "P4/mmm", "property": "orbital make-up of the electronic states", "method": {"name": "r²SCAN, with Löwdin's projections of the states", "program": "our DFT code", "known_error": "In our tests on 61 crystals, our DFT code and VASP agreed within 0.05 eV on a centre and 1 point on a share nine times in ten, but another choice of orbitals often changes a share by 10 to 60% of itself, and typically moves a centre by 0.1 eV, or by 0.3 for an early metal's d and 0.7 for a metal's p."}, "notes": ["Our DFT code projects the states on free atoms' orbitals, made orthogonal by Löwdin's method, and our own script averages over energy, so counts and shares are approximate.", "A shell's centre is the mean energy of the middle 80% of its filled states, over all its element's atoms, and its marks are the means around their 10% and 90% points. Its count includes its share of the bonds, so a formally empty shell has one too.", "Energies are from the Fermi level, and states are counted down to −12 eV, or −17 for Ba 5p, Ac 6d, Tl 6s and Tl 6p. A shell may have gaps between its marks, so its centre is a mean and needn't be a level. Weight in a distant band can pull a mark far out, and the centre too.", "Densities of states are of both spins, and are converged to about 5%, except beside narrow peaks and in dips. Those at the Fermi level are averaged over about 0.1 eV, so beside a steep edge they take in its tail.", "The rest of the states lies in shells that aren't named, such as most elements' outer s, or in no orbital, as between the atoms. Most metals' empty p shells aren't projected on, so their neighbours' counts and shares take in part of that weight.", "The empty d shell of Ba is projected on for the shares, and not for the counts.", "The d shells of Ba and Ac are wide enough to take in part of the neighbours' states, so their weight in the filled states and at the Fermi level can be too high.", "The f shell of Ac is empty in the free atom, so its count is mixed in from other states, and its weight in the filled states and at the Fermi level depends much on the projection.", "These states are calculated without spin–orbit coupling, which would split Ba 5p and Tl 6p."], "structure": {"cell": {"a": 4.175, "c": 12.541}, "sites": [["Ba", "1a", 0, 0, 0], ["Ac", "2g", 0, 0, 0.3362], ["Tl", "1d", 0.5, 0.5, 0.5], ["Tl", "2h", 0.5, 0.5, 0.1825]], "relaxed_in": "r²SCAN", "starting_structure": "a calculated one from the Open Quantum Materials Database"}, "values": {"filled_shells": {"Ba 5p": {"electrons_per_atom": 5.9, "centre_eV": -14.39, "lower_mark_eV": -14.6, "upper_mark_eV": -14.1}, "Ac 6d": {"electrons_per_atom": 2.1, "centre_eV": -2.33, "lower_mark_eV": -7.6, "upper_mark_eV": -0.2}, "Ac 5f": {"electrons_per_atom": 0.3, "centre_eV": -2.49, "lower_mark_eV": -7.8, "upper_mark_eV": -0.3}, "Tl 6s": {"electrons_per_atom": 1.4, "centre_eV": -6.57, "lower_mark_eV": -7.4, "upper_mark_eV": -4.9}, "Tl 6p": {"electrons_per_atom": 2.2, "centre_eV": -1.42, "lower_mark_eV": -7.0, "upper_mark_eV": -0.3}}, "states_at_the_fermi_level_per_eV_per_atom": 0.74, "mean_states_per_eV_per_atom_in_ranges_from_the_fermi_level": {"−1.5 to 0 eV": 0.75, "−0.3 to 0 eV": 0.82, "0 to 0.3 eV": 0.73, "0 to 1.5 eV": 1.03}, "shares_at_the_fermi_level_percent": {"Ac 6d": 38, "Tl 6p": 36, "Ba 5d": 13, "Ac 5f": 4, "Tl 6s": 3, "the rest": 5}, "states_at_the_fermi_level_per_eV_per_atom_of_its_element": {"Ba 5d": 0.56, "Ac 6d": 0.86, "Ac 5f": 0.096, "Tl 6s": 0.045, "Tl 6p": 0.54}}, "ground_state": {"method": "r²SCAN", "program": "our DFT code", "energy_above_hull_meV_per_atom": 23, "magnetic_order": "none"}, "notes_on_the_results": {"notes": ["Within 1.5 eV of the Fermi level the density of states, per eV and atom and averaged over about 0.1 eV, is highest (1.44) at +1.05 eV. Within 1.5 eV of the Fermi level it is lowest (0.61) at +0.50 eV."]}, "run_times": {"this_property": ["Our DFT code, r²SCAN single point with density of states, 2 runs (6 atoms, 243 k-points, 1,536-point k-mesh for the density of states): 30 to 31 s each on 4 vCPUs (AMD EPYC).", "Of these, the runs added for the analysis of the shells (methods run: r²SCAN) used 2.1 vCPU-minutes.", "Of these, the runs added for the analysis of the Fermi level (methods run: r²SCAN) used 2.0 vCPU-minutes.", "A calculation may also rest on runs that weren't added for it."]}}